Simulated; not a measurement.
{"formula": "AgPdAsO6", "space_group": "P-31c", "property": "orbital make-up of the electronic states", "method": {"name": "r²SCAN, with Löwdin's projections of the states", "program": "our DFT code", "known_error": "In our tests on 61 crystals, our DFT code and VASP agreed within 0.05 eV on a centre and 1 point on a share nine times in ten, but another choice of orbitals often changes a share by 10 to 60% of itself, and typically moves a centre by 0.1 eV, or by 0.3 for an early metal's d and 0.7 for a metal's p."}, "notes": ["Our DFT code projects the states on free atoms' orbitals, made orthogonal by Löwdin's method, and our own script averages over energy, so counts and shares are approximate.", "A shell's centre is the mean energy of the middle 80% of its filled states, over all its element's atoms, and its marks are the means around their 10% and 90% points. Its count includes its share of the bonds, so a formally empty shell has one too.", "What a shell has below the lowest energy that is counted, as in the 2s bands of N, O and F, is left out, so its count can be short.", "Energies are from the valence-band top, and states are counted down to −12 eV, or −17 for As 4s. A shell may have gaps between its marks, so its centre is a mean and needn't be a level. Weight in a distant band can pull a mark far out, and the centre too.", "The shares of the highest filled and the lowest empty state are means over any states that are degenerate with them. Those within 0.3 eV can differ, since a flatter band nearby can outweigh that state.", "The rest of the states lies in shells that aren't named, such as most elements' outer s, or in no orbital, as between the atoms. Most metals' empty p shells aren't projected on, so their neighbours' counts and shares take in part of that weight.", "The remaining notes are on the crystal's structure and ground state.", "r²SCAN can choose the wrong magnetic order, or give one to a crystal that really has none."], "caution": "The crystal's structure or ground state is in some doubt; see the notes after the results.", "structure": {"cell": {"a": 5.002, "c": 9.12}, "sites": [["Ag", "2b", 0, 0, 0], ["Pd", "2c", "1/3", "2/3", 0.25], ["As", "2d", "2/3", "1/3", 0.25], ["O", "12i", 0.0197, 0.3772, 0.6353]], "relaxed_in": "r²SCAN", "starting_structure": "a calculated one from the Alexandria database"}, "values": {"filled_shells": {"Ag 4d": {"electrons_per_atom": 9.2, "centre_eV": -3.52, "lower_mark_eV": -5.6, "upper_mark_eV": -1.3}, "Pd 4d": {"electrons_per_atom": 7.8, "centre_eV": -4.13, "lower_mark_eV": -6.9, "upper_mark_eV": -0.9}, "As 4s": {"electrons_per_atom": 0.7, "centre_eV": -9.48, "lower_mark_eV": -9.9, "upper_mark_eV": -5.1}, "As 4p": {"electrons_per_atom": 1.1, "centre_eV": -5.82, "lower_mark_eV": -7.1, "upper_mark_eV": -2.6}, "O 2p": {"electrons_per_atom": 4.8, "centre_eV": -3.28, "lower_mark_eV": -6.7, "upper_mark_eV": -0.6}}, "shares_within_0.3_eV_of_the_valence_band_top_percent": {"O 2p": 70, "Pd 4d": 17, "Ag 4d": 10, "As 4p": 1, "the rest": 2}, "shares_within_0.3_eV_of_the_conduction_band_bottom_percent": {"O 2p": 55, "Ag 4d": 30, "Pd 4d": 9, "As 4p": 1, "the rest": 4}, "shares_of_the_highest_filled_state_percent": {"O 2p": 73, "Pd 4d": 21, "Ag 4d": 4, "the rest": 2}, "shares_of_the_lowest_empty_state_percent": {"O 2p": 55, "Ag 4d": 24, "Pd 4d": 15, "As 4p": 1, "the rest": 5}}, "ground_state": {"method": "r²SCAN", "program": "our DFT code", "energy_above_hull_meV_per_atom": 92, "magnetic_order": "antiferromagnetic", "kind_of_order_is_decided_in_this_method": false}, "notes_on_the_results": {"notes": ["The remaining notes are on the crystal's structure and ground state.", "The magnetic order is undecided, since the states that were compared may fill their orbitals differently.", "Without a U, the gap in r²SCAN of a compound with moments on an open d shell can be several times too narrow."]}, "run_times": {"this_property": ["Our DFT code, r²SCAN single point with density of states (18 atoms, 196 k-points, 1,014-point k-mesh for the density of states, spin-polarised): 57 s on 16 vCPUs (AMD EPYC)."]}}